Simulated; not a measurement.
{"formula": "BaMg2P2", "space_group": "P-3m1", "property": "point defect", "of": {"defect": "K on Ba's site"}, "method": {"name": "r²SCAN+rVV10 supercell at one k-point, searched from several starting structures in PBEsol, corrected for its size, and set against HSE06's band edges", "program": "VASP 6.6.1, with our DFT code for the band edges and the permittivity, and pydefect 0.10.1 for the correction", "known_error": "Twenty-four acceptors' levels were 0.26 eV from measured ones on average, and mostly too deep; formation energies were 0.5 eV off for Schottky and Frenkel pairs, nearly all in halides, and a like calculation of neutral oxygen vacancies was 0.8 eV off."}, "notes": ["Charges from +3 to −1 were calculated, in a supercell of 50 atoms whose images lie 10.7 Å apart. There, at one mean-value k-point, away from Γ, VASP relaxed 17 defect structures with PBEsol, and then, with r²SCAN+rVV10, the best at each charge that the defect held. A relaxation stops, often at its first step in the second functional, once it is predicted to gain under 4 meV more in the first or 8 meV in the second, and that gain is counted. One that runs out of steps may have up to 50 meV left. The size correction (after Kumagai and Oba) uses a static permittivity of 13.3 to 15.6 by axis.", "Only the nearest neighbours are listed, so longer bonds may be left out.", "The remaining notes are on the crystal's structure and ground state.", "The gap in r²SCAN+rVV10 is typically 20 to 30% too narrow, by our tests."], "caution": "Some of these results are doubtful; see the notes after them.", "values": {"host_band_gap_eV": 1.79, "stable_charges": [0, -1], "transition_levels": [{"charges": "0/-1", "above_valence_band_eV": 0.05, "below_conduction_band_eV": 1.74, "kind": "shallow acceptor"}], "formation_energy_with_fermi_level_at_valence_band_top_eV": {"0": 0.95, "-1": 0.99}, "formation_energy_with_fermi_level_in_mid_gap_eV": 0.1, "growth_for_these_energies": {"favours_the_defect": "most", "chemical_potentials_from_elements_at_0_K_eV": {"K": -1.0, "Ba": -2.78}, "in_equilibrium_with": ["solid Mg₃P₂ from the Materials Project", "solid K₃P₇ (structure by analogy)", "solid KMgP from the Materials Project"]}}, "structure": {"cell": {"a": 4.354, "c": 7.581}, "sites": [["Ba", "1a", 0, 0, 0], ["Mg", "2d", "1/3", "2/3", 0.3772], ["P", "2d", "1/3", "2/3", 0.7231]], "relaxed_in": "r²SCAN+rVV10", "starting_structure": "a calculated one from the Materials Project"}, "ground_state": {"method": "r²SCAN+rVV10", "program": "our DFT code", "energy_above_hull_meV_per_atom": 0, "magnetic_order": "none"}, "notes_on_the_results": {"notes": ["Aligned by the mean electrostatic potential, HSE06's valence-band top lies 0.28 eV below r²SCAN+rVV10's, and its conduction-band bottom 0.11 eV above r²SCAN+rVV10's, whose gap is 1.40 eV with the supercell's settings. Unless it is said below, a deep level stays put while those edges move, so its depth changes by that edge's shift.", "The level (0/−1) is shallow: no deeper state of its hole was found by a search that began in PBEsol, and a hydrogen-like model with a calculated band mass of 0.66 free-electron masses binds it by roughly 0.046 eV.", "At a charge of −1, it has 6 P at 3.31 Å and 6 Mg at 3.78 Å, where Ba had 6 P at 3.27 Å and 6 Mg at 3.81 Å.", "With the Fermi level at the valence-band top, the formation energy is 2.46 eV at a charge of +3, 1.83 eV at +2 and 1.81 eV at +1. By these runs those charges are never stable, and in a larger cell the defect may not keep them.", "With the Fermi level less than 0.79 eV below the conduction-band bottom its energy is below zero, so it would form until it had pushed the Fermi level back."]}, "run_times": {"this_property": ["Our DFT code, r²SCAN single point, 2 runs (5 atoms): 5 s (81 k-points) and 7 s (375 k-points) on 4 vCPUs (AMD EPYC).", "Our DFT code, r²SCAN single point with band energies, 4 runs (5 atoms): from 4 s (81 k-points, bands at 12 k-points) to 7 s (81 k-points, bands at 68 k-points) on 4 vCPUs (AMD EPYC), summing to 23 s.", "Our DFT code, HSE06 single point (5 atoms, 144 k-points): 18 s on 16 vCPUs (AMD EPYC).", "Our DFT code, r²SCAN DFPT Γ-point phonons, permittivity and Born charges with their ground state (5 atoms, 144 k-points, further k-points of its own for the field's response): 20 s on 16 vCPUs (AMD EPYC).", "pydefect, finite-size charge corrections, 22 runs: 2 to 3 s each on 4 vCPUs, summing to 45 s.", "Its runs, timed or not, include those on the perfect crystal, and any on an element, but not those behind its hull of competing phases."]}}